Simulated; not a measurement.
{"formula": "Ni9O10", "space_group": "P-1", "property": "orbital make-up of the electronic states", "method": {"name": "r²SCAN+U (U = 2.4 eV on Ni), with Löwdin's projections of the states", "program": "our DFT code", "known_error": "In our tests on eleven compounds of Cr to Ni, VASP's U, which acts on other orbitals than our DFT code's, gave the d states 1 to 9 points more of the valence edge, in one made the lowest empty state another band's, and moved the d states' centre up by up to 0.4 eV and the anion's p down by up to 0.6 in the five where those were compared, while another choice of orbitals often changes a share by 10 to 60% of itself."}, "notes": ["Our DFT code projects the states on free atoms' orbitals, made orthogonal by Löwdin's method, and our own script averages over energy, so counts and shares are approximate.", "A shell's centre is the mean energy of the middle 80% of its filled states, over all its element's atoms, and its marks are the means around their 10% and 90% points. Its count includes its share of the bonds, so a formally empty shell has one too.", "What a shell has below the lowest energy that is counted, as in the 2s bands of N, O and F, is left out, so its count can be short.", "Energies are from the valence-band top, and states are counted down to −12 eV. A shell may have gaps between its marks, so its centre is a mean and needn't be a level. Weight in a distant band can pull a mark far out, and the centre too.", "The U lowers the filled states of the shell that it acts on and raises the empty ones, so these figures depend on its size.", "The shares of the highest filled and the lowest empty state are means over any states that are degenerate with them. Those within 0.3 eV can differ, since a flatter band nearby can outweigh that state.", "The rest of the states lies in shells that aren't named, such as most elements' outer s, or in no orbital, as between the atoms. Most metals' empty p shells aren't projected on, so their neighbours' counts and shares take in part of that weight.", "The remaining notes are on the crystal's structure and ground state.", "In our tests on oxides of divalent Mn or Ni, the gap in r²SCAN with a U was mostly too narrow, by up to 1.8 eV.", "r²SCAN+U can choose the wrong magnetic order, or give one to a crystal that really has none."], "caution": "The crystal's structure or ground state is in some doubt; see the notes after the results.", "structure": {"cell": {"a": 5.072, "b": 5.848, "c": 6.625, "alpha": 102.81, "beta": 98.16, "gamma": 106.9}, "sites": [["Ni", "1a", 0, 0, 0], ["Ni", "2i", 0.1989, 0.8934, 0.392], ["Ni", "2i", 0.2031, 0.4035, 0.3935], ["Ni", "2i", 0.39, 0.7949, 0.7991], ["Ni", "2i", 0.4024, 0.3036, 0.8047], ["O", "2i", 0.1105, 0.9421, 0.7017], ["O", "2i", 0.1192, 0.4616, 0.6889], ["O", "2i", 0.3277, 0.8868, 0.1137], ["O", "2i", 0.3316, 0.3349, 0.1085], ["O", "2i", 0.4974, 0.2462, 0.5053]], "relaxed_in": "r²SCAN+U (U = 2.4 eV on Ni)", "starting_structure": "a calculated one from the Materials Project"}, "values": {"filled_shells": {"Ni 3d": {"electrons_per_atom": 8.2, "centre_eV": -2.91, "lower_mark_eV": -5.6, "upper_mark_eV": -1.1}, "O 2p": {"electrons_per_atom": 5.2, "centre_eV": -3.43, "lower_mark_eV": -6.2, "upper_mark_eV": -0.8}}, "shares_within_0.3_eV_of_the_valence_band_top_percent": {"O 2p": 63, "Ni 3d": 35, "the rest": 2}, "shares_within_0.3_eV_of_the_conduction_band_bottom_percent": {"O 2p": 52, "Ni 3d": 43, "the rest": 5}, "shares_of_the_highest_filled_state_percent": {"O 2p": 69, "Ni 3d": 29, "the rest": 2}, "shares_of_the_lowest_empty_state_percent": {"O 2p": 52, "Ni 3d": 43, "the rest": 6}}, "ground_state": {"method": "r²SCAN+U", "program": "our DFT code", "energy_above_hull_meV_per_atom": 42, "magnetic_order": "antiferromagnetic"}, "notes_on_the_results": {"notes": ["The remaining notes are on the crystal's structure and ground state.", "The electrons with a U may settle in several states, and this is the lowest that a search found in this cell."]}, "run_times": {"this_property": ["Our DFT code, r²SCAN+U single point with density of states (38 atoms, 108 k-points, 600-point k-mesh for the density of states, spin-polarised): 8.1 min on 16 vCPUs (AMD EPYC)."]}}